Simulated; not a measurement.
{"formula": "Ni3Ge", "space_group": "Pm-3m", "property": "electron–phonon coupling and superconductivity", "method": {"name": "Harmonic phonons and their coupling to the electrons by linear response in r²SCAN, without spin–orbit coupling, and then the isotropic Eliashberg equations, with an assumed μ* of 0.13, the conventional value (arXiv:cond-mat/9604124), which we take at the phonons' root mean square energy", "program": "dft", "known_error": "In our tests on 39 superconductors it gave 0.3 to 5.5 times the measured transition temperature, and typically 1.3 times, on 20 its λ was typically 1.5 times the value inferred from experiment, and a few metals that hardly superconduct, or don't, got transitions of up to 12 K."}, "notes": ["The mesh of phonons stands for a supercell 12 Å wide. The electrons' smearing of 0.4 eV, with which the phonons were calculated, can hide a weak charge-density wave. For the sums over the Fermi surface, the phonons and their coupling were interpolated onto a much denser mesh.", "A transition temperature of zero means that none was found down to 0.1 K."], "caution": "The crystal's structure or ground state is in some doubt; see the notes after the results.", "structure": {"cell": {"a": 3.533}, "sites": [["Ni", "3c", 0, 0.5, 0.5], ["Ge", "1a", 0, 0, 0]], "relaxed_in": "r²SCAN", "starting_structure": "a calculated one from the Materials Project"}, "values": {"electron_phonon_coupling_lambda": 0.12, "lambda_by_the_element_that_moves": {"Ni": 0.09, "Ge": 0.03}, "three_lowest_branches_share_of_lambda_percent": 50, "most_strongly_coupled_share_of_the_zone_that_gives_half_of_lambda_percent": 23, "superconducting_temperature_K": 0.0, "superconducting_temperature_at_other_mu_star_K": {"0.10": 0, "0.16": 0}, "superconducting_temperature_anisotropic_K": 0.0, "sommerfeld_coefficient_with_phonon_enhancement_mJ_per_K2_per_mol_of_formula_units": 6.7, "states_of_both_spins_at_fermi_level_per_eV_per_atom": 0.63, "plasma_energy_eV": 1.9, "root_mean_square_fermi_speed_1e6_m_per_s": 0.16, "coupling_weighted_logarithmic_mean_phonon_energy_meV": 16, "coupling_weighted_root_mean_square_phonon_energy_meV": 20, "lambda_times_mean_square_phonon_energy_meV2": 47, "phonon_energy_below_which_half_of_lambda_lies_meV": 19, "highest_phonon_energy_meV": 39}, "ground_state": {"method": "r²SCAN", "program": "dft", "energy_above_hull_meV_per_atom": 0, "magnetic_order": "none"}, "notes_on_the_results": {"notes": ["With an eighth of the points on the mesh for the Fermi surface, λ comes out 6% higher. That is usually mostly the coarser mesh's own error, and no error bar. The full mesh's density of states is within 3% of the converged one. The phonons' own mesh wasn't refined.", "The remaining notes are on the crystal's structure and ground state.", "Learned potentials relaxed some other structures of this formula and put them higher, and DFT didn't calculate them, so one may still be lower."]}, "run_times": {"this_property": ["r²SCAN single point (4 atoms, 256 k-points): 5 s on 4 vCPUs (AMD EPYC).", "r²SCAN relaxation, 2 runs (4 atoms): 6 s (864 k-points, 4 steps) and 12 s (4,394 k-points, 2 steps) on 4 vCPUs (AMD EPYC).", "r²SCAN DFPT electron–phonon coupling with its ground state, Boltzmann resistivity and Eliashberg equations (4 atoms, 864 k-points, 32-point q-mesh, 16,384-point fine k- and q-mesh): 16 min on 16 vCPUs (AMD EPYC).", "Together these used 4.2 vCPU-hours."]}}